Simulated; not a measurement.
{"formula": "LaTaAsO", "space_group": "P4/nmm", "property": "optical response and colour of a metal", "method": {"name": "r²SCAN", "program": "dft", "known_error": "In our tests on 21 metals, its reflectance near 633 nm missed the measured one by 4 percentage points in the median, but by 19 to 28 in copper, TiN and AuAl₂, and in an earlier test by 38 in VN."}, "notes": ["The spectrum is that of independent particles, without local fields or spin–orbit coupling. The free electrons' damping isn't calculated, but taken as 0.1 eV. The transitions between bands are smeared by 0.1 eV, and their lifetimes, which would smooth peaks and dips, are left out.", "A reflectance is a flat surface's at normal incidence, and the colour is that of its mirror reflection in daylight. They and ε are means over polarisations. The film is free-standing and has that mean ε, and the sunlight is AM1.5G. The sphere is far smaller than the wavelength, and a value for a range is a mean over photon energy.", "These are the figures of the magnetic order that is given, and can change much with that order. The plasma energy and colour can be far off if the moments are false. r²SCAN misplaces the f levels of La, so the transitions from or to them are unreliable.", "The lowest plasmon is taken as the first energy at which ε₁ rises through zero with an ε₂ under 2, or under 5 if that zero is sharp. The strongest peak of energy loss can lie far higher."], "caution": "The crystal's structure or ground state is in some doubt; see the notes after the results.", "structure": {"origin_choice": 2, "cell": {"a": 4.038, "c": 9.558}, "sites": [["La", "2c", 0.25, 0.25, 0.3702], ["Ta", "2a", 0.75, 0.25, 0], ["As", "2c", 0.25, 0.25, 0.8164], ["O", "2b", 0.75, 0.25, 0.5]], "relaxed_in": "r²SCAN", "starting_structure": "a calculated one from the Open Quantum Materials Database"}, "values": {"unscreened_plasma_energy_of_free_electrons_eV": 3.09, "least_unscreened_plasma_energy_over_polarisations_eV": 0.67, "polarisation_of_plasmon_and_onset": "across c", "lowest_plasmon_eV": 1.11, "interband_onset_eV": null, "width_of_clear_window_above_plasmon_eV": 0.0, "reflectance_percent": {"450 nm": 42, "550 nm": 35, "633 nm": 34, "650 nm": 34}, "permittivity_at_633_nm": {"ε1": 12, "ε2": 5.8}, "interband_ε2": {"0.5 eV": 5.5, "0.75 eV": 1.7, "1 eV": 0.96, "1.25 eV": 0.79, "1.5 eV": 1.0, "2 eV": 5.9, "3 eV": 12, "5 eV": 9.0}, "colour_CIELAB": {"L*": 66, "a*": 1, "b*": -7, "C*": 7}, "sunlight_absorbed_by_an_opaque_piece_percent": 64, "daylight_through_a_10_nm_film_percent": 44, "width_of_hyperbolic_range_eV": 0.45, "absorption_of_a_small_sphere_in_water_um2_per_um3": {"400 to 700 nm": 7.9, "700 to 1350 nm": 6.3}, "mean_interband_ε2_from_800_to_2500_nm": 1.5}, "ground_state": {"method": "r²SCAN", "program": "dft", "energy_above_hull_meV_per_atom": 52, "magnetic_order": "ferromagnetic", "kind_of_order_is_decided_in_this_method": false}, "notes_on_the_results": {"notes": ["The free electrons' plasma energy is 3.09 eV (3.8 across c and 0.7 along c). The plasmon is given for light polarised across c, where the crystal conducts best. With the transitions between bands, the lowest plasmon lies at 1.11 eV, where that polarisation's ε₁ rises through zero and ε₂, with the free electrons' part, is 2.3. With such a loss a zero counts only if its width is under a fifth of its energy, and this one's width is 0.17 eV, which depends on the assumed damping. By axis, the lowest plasmons are: 1.11 eV across c and none under 8 eV (a zero at 0.10 eV is too damped) along c.", "Up to 8 eV, the mean ε₂ of the transitions between bands has local peaks of 15 at 3.2 eV, 10 at 4.7 eV and 8.7 at 6.3 eV. For light polarised across c, the ε₂ of the transitions between bands is already over 1 at 0.3 eV, the lowest energy that is looked at, so no onset is given. It is over 1 at the plasmon, so no clear window, in which it would stay under 1, opens there.", "At 633 nm, depending on the polarisation, it reflects 35% across c and 31% along c, a contrast of 4 points.", "Between 0.5 and 5 eV, a small sphere of it in water absorbs with its most prominent peak at 3.68 eV, where its cross-section for each volume is 43 μm² per μm³ and ε is −1.4 + 5.8i for the polarisation that absorbs most. The sphere's plasmon needs ε₁ near −3.5 and a small ε₂.", "From 0.56 eV to 1.01 eV the crystal is hyperbolic: ε₁ is negative for one polarisation and positive for another, and in both larger in size than ε₂. The loss matters least at 0.72 eV, where ε is −19 + 5.9i across c and 5.1 + 1.5i along c. Its lower end is set by the positive ε₁, and just beyond it ε is 4.2 + 4.4i along c. Its upper end is set by the negative ε₁, and just beyond it ε is −2.6 + 2.7i across c.", "The remaining notes are on the crystal's structure and ground state.", "The magnetic order is undecided, since the lowest states are too close to rank with confidence. DFT often gives a metal weak moments that the real one lacks, so this one's may not be real."]}, "run_times": {"this_property": ["r²SCAN single point with independent-particle optics (8 atoms, 576 k-points, 126 bands, k·p interpolation between the k-points, spin-polarised): 2.5 min on 4 vCPUs (AMD EPYC)."]}}